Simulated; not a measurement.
{"formula": "SrCuIn2", "space_group": "Cmcm", "property": "orbital make-up of the electronic states", "method": {"name": "r²SCAN, with Löwdin's projections of the states", "program": "our DFT code", "known_error": "In our tests on 61 crystals, our DFT code and VASP agreed within 0.05 eV on a centre and 1 point on a share nine times in ten, but another choice of orbitals often changes a share by 10 to 60% of itself, and typically moves a centre by 0.1 eV, or by 0.3 for an early metal's d and 0.7 for a metal's p."}, "notes": ["Our DFT code projects the states on free atoms' orbitals, made orthogonal by Löwdin's method, and our own script averages over energy, so counts and shares are approximate.", "A shell's centre is the mean energy of the middle 80% of its filled states, over all its element's atoms, and its marks are the means around their 10% and 90% points. Its count includes its share of the bonds, so a formally empty shell has one too.", "Energies are from the Fermi level, and states are counted down to −12 eV, or −17 for In 5s and In 5p. A shell may have gaps between its marks, so its centre is a mean and needn't be a level. Weight in a distant band can pull a mark far out, and the centre too.", "Densities of states are of both spins, and are converged to about 5%, except beside narrow peaks and in dips. Those at the Fermi level are averaged over about 0.1 eV, so beside a steep edge they take in its tail.", "The rest of the states lies in shells that aren't named, such as most elements' outer s, or in no orbital, as between the atoms. Most metals' empty p shells aren't projected on, so their neighbours' counts and shares take in part of that weight.", "The empty d shell of Sr is projected on for the shares, and not for the counts.", "The d shell of Sr is wide enough to take in part of the neighbours' states, so its weight at the Fermi level can be too high.", "These states are calculated without spin–orbit coupling, which would split In 5p."], "values": {"filled_shells": {"Cu 3d": {"electrons_per_atom": 9.8, "centre_eV": -3.21, "lower_mark_eV": -3.7, "upper_mark_eV": -2.6}, "In 5s": {"electrons_per_atom": 1.3, "centre_eV": -5.47, "lower_mark_eV": -8.1, "upper_mark_eV": -1.6}, "In 5p": {"electrons_per_atom": 2.5, "centre_eV": -2.48, "lower_mark_eV": -6.2, "upper_mark_eV": -0.5}}, "states_at_the_fermi_level_per_eV_per_atom": 0.37, "mean_states_per_eV_per_atom_in_ranges_from_the_fermi_level": {"−1.5 to 0 eV": 0.47, "−0.3 to 0 eV": 0.37, "0 to 0.3 eV": 0.39, "0 to 1.5 eV": 0.37}, "shares_at_the_fermi_level_percent": {"In 5p": 49, "Sr 4d": 28, "In 5s": 9, "Cu 3d": 5, "the rest": 9}, "states_at_the_fermi_level_per_eV_per_atom_of_its_element": {"Sr 4d": 0.42, "Cu 3d": 0.073, "In 5s": 0.068, "In 5p": 0.36}}, "structure": {"cell": {"a": 4.407, "b": 11.649, "c": 7.679}, "sites": [["Sr", "4c", 0, 0.053, 0.25], ["Cu", "4c", 0, 0.7753, 0.25], ["In", "8f", 0, 0.3404, 0.0553]], "relaxed_in": "r²SCAN", "starting_structure": "a calculated one from the Alexandria database"}, "ground_state": {"method": "r²SCAN", "program": "our DFT code", "energy_above_hull_meV_per_atom": 75, "magnetic_order": "none"}, "notes_on_the_results": {"notes": ["Within 1.5 eV of the Fermi level the density of states, per eV and atom and averaged over about 0.1 eV, is highest (0.61) at −1.40 eV. Within 1.5 eV of the Fermi level it is lowest (0.29) at +0.50 eV."]}, "run_times": {"this_property": ["Our DFT code, r²SCAN single point with density of states, 2 runs (8 atoms, 405 k-points, 2,304-point k-mesh for the density of states): 32 to 33 s each on 16 vCPUs (AMD EPYC).", "Of these, the runs added for the analysis of the shells (methods run: r²SCAN) used 8.5 vCPU-minutes.", "Of these, the runs added for the analysis of the Fermi level (methods run: r²SCAN) used 8.8 vCPU-minutes.", "A calculation may also rest on runs that weren't added for it."]}}